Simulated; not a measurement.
{"formula": "Zn3P2", "space_group": "P4_2/nmc", "property": "relaxed structure and ground state", "method": {"name": "RPBE", "program": "dft", "in_general": "The crystal is relaxed with density functional theory in a plane-wave PAW code, using RPBE, a GGA functional, with spin. DFT starts from a learned potential's guess (PET-MAD or PET-OMat) where that lies near the starting structure, and from the starting structure too where the guess goes far. A few collinear magnetic orders are tried wherever a moment survives, and the relaxation keeps the starting symmetry unless such an order lowers it. All this is at 0 K, for perfectly ordered crystals, without zero-point energy, spin–orbit coupling, a Hubbard U or long-range dispersion forces."}, "values": {"volume_Å3_per_atom": 19.53, "density_g_per_cm3": 4.39, "formation_energy_eV_per_atom": -0.214, "band_gap_eV": 0.4, "least_direct_gap_eV": 0.4, "magnetic_order": "none"}, "structure": {"origin_choice": 2, "cell": {"a": 8.209, "c": 11.592}, "sites": [["Zn", "8g", 0.25, 0.0361, 0.137], ["Zn", "8g", 0.25, 0.5028, 0.4009], ["Zn", "8g", 0.25, 0.5362, 0.8548], ["P", "4c", 0.75, 0.25, 0.0042], ["P", "4d", 0.25, 0.25, 0.4968], ["P", "8f", 0.0048, 0.9952, 0.25]], "relaxed_in": "RPBE", "starting_structure": "a measured one from the Crystallography Open Database", "before_relaxation": {"space_group": "P4_2/nmc", "origin_choice": 2, "cell": {"a": 8.078, "c": 11.397}, "sites": [["Zn", "8g", 0.25, 0.0325, 0.1334], ["Zn", "8g", 0.25, 0.5033, 0.3962], ["Zn", "8g", 0.25, 0.5324, 0.8568], ["P", "4c", 0.75, 0.25, 0.0029], ["P", "4d", 0.25, 0.25, 0.4943], ["P", "8f", 0.0043, 0.9957, 0.25]]}}, "measured": ["Measured at an unlisted temperature: a = 8.078 Å and c = 11.397 Å (Zhurnal Strukturnoi Khimii 45, 889, 2004; COD 1539991). The relaxed volume is 5.0% larger. In the measured cell, the relaxed fractional coordinates put every atom within 0.06 Å of its measured place."], "notes_on_the_results": {"notes": ["Relaxed Zn₃P₂: space group P4_2/nmc, 40 atoms in the primitive cell, 19.53 Å³ per atom, 4.39 g/cm³", "Neighbours: Zn1 has 4 P (1 at 2.39, 2 at 2.43 and 1 at 2.86 Å) and 3 Zn (1 at 3.08 and 2 at 3.13 Å) [ZnP₄ tetrahedron, uneven bonds, angles 101 to 118°]. Zn2 has 4 P (1 at 2.35, 1 at 2.36 and 2 at 2.67 Å, the nearest two 121° apart) and 5 Zn (1 at 3.08, 2 at 3.13 and 2 at 3.18 Å) [ZnP₄ tetrahedron, uneven bonds, angles 98 to 121°]. Zn3 has 4 P (1 at 2.40, 2 at 2.44 and 1 at 2.87 Å) [ZnP₄ tetrahedron, uneven bonds, angles 100 to 118°]. P1 has 6 Zn (2 at 2.36, 2 at 2.40 and 2 at 2.86 Å). P2 has 6 Zn (2 at 2.35, 2 at 2.39 and 2 at 2.87 Å). P3 has 6 Zn (2 at 2.43, 2 at 2.44 and 2 at 2.67 Å).", "Formation energy: −0.214 eV per atom, from hcp Zn (space group P6_3/mmc) and black P (space group Cmce; measured enthalpies usually start from red P or else from white P, which lies higher).", "Magnetism: no moments survive from a start with parallel spins.", "Band gap (RPBE): 0.40 eV, direct, at Γ."]}, "run_times": {"this_calculation": ["The learned potential PET-MAD, first guess at the structure, which DFT may not use (40 atoms): 10 s on 4 vCPUs (AMD EPYC).", "RPBE single point, 2 runs (40 atoms): 35 s (64 k-points) and 43 s (18 k-points, spin-polarised) on 4 vCPUs (AMD EPYC).", "RPBE relaxation (40 atoms, 36 k-points, 6 steps): 52 s on 16 vCPUs (AMD EPYC).", "RPBE single point with band energies (40 atoms, 36 k-points, bands at 42 k-points): 21 s on 16 vCPUs (AMD EPYC).", "RPBE single point with band energies (40 atoms, 36 k-points, bands at 3 k-points): 29 s on 4 vCPUs (AMD EPYC).", "Together these used 27 vCPU-minutes."]}}